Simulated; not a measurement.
{"material": "amorphous Er₀.₅Si₀.₅O₁.₂₇N₀.₃₂ on monolayer MoS₂", "family": "amorphous insulators on monolayer channels", "design": {"channel": "MoS2", "host": "Er", "guest": "Si", "share": 0.5, "nitrogen": 0.2}, "what": "one periodic stack of amorphous Er₀.₅Si₀.₅O₁.₂₇N₀.₃₂ and monolayer MoS₂, with two interfaces", "formula": "Er23Mo12H8N15O62S24Si23", "method": "A stack is periodic, with one perfect trigonal prismatic sheet of 12 formula units between the two faces of a film of the insulator. The film was melted and quenched alone by the learned potential PET-MAD, with every mass set to 25 u, and four hydrogens on each face, which extra anions balance (two H₂O in an oxide). Restraints kept it within 21 Å, the anions apart, and each hydrogen on an anion near its face. That potential, with D3's dispersion, laid the sheet on the film and set the stack's height. Then r²SCAN+rVV10 relaxed its atoms for up to about eight steps at Γ, and r²SCAN at one other k-point lined up the sheet and the film's middle by the potentials at their atoms. The insulator's edges are medians over 6 cells of the glass alone, which PET-MAD quenched and r²SCAN relaxed. They are from PBE0 with 1/ε∞ of exact exchange, in one snapshot of PET-MAD's zero-point and 300 K vibrations. The sheet is cut from the 2H crystal, as r²SCAN+rVV10 relaxes that. Its edges are the free sheet's in HSE06, each moved as spin–orbit coupling moves r²SCAN's. The code is our DFT code, but for the crystal, the spin–orbit shifts and the glass's ε∞, which are VASP's.", "check_against_measurements": {"summary": "This method failed its check, against 20 barriers for holes by photoemission on MoS₂ and WS₂ of one or more layers. A change of insulator was 1.31 eV off (root mean square), where 0.5 was allowed and predicting no change gives 1.28. The values were 1.0 eV off, and the worst, one each of TiO₂ and ZnO, 2.5 eV. Three changes of channel on silica were 0.95 eV off, against 0.57. Six conduction edges by internal photoemission were from 0.4 eV too low to 1.4 eV too high. These figures are from before hydrogen was tethered to the anions in the melt. The channel's gap, which the barrier for electrons subtracts, is unchecked, as are the density, the permittivity and the bonds.", "properties": {}}, "known_limit": "Where our DFT code holds a lanthanide's 4f shell in the core, it uses pslibrary's PAW files with an added f projector. That projector was set by agreement with VASP, so a repeat in VASP isn't wholly independent.", "caveats": ["The barriers rest on the dipoles of the film's faces, which the potential and the assumed amount of hydrogen set, and the standard errors leave that out. The potential feels no long-range field, and nothing keeps a film unpolarised. So a stack's barriers are for the film's middle, between faces whose own can differ by 2 eV. An insulator that is grown on a sheet may meet it quite differently, and its screening of the sheet's gap isn't included.", "A stack has a gap if r²SCAN gives it over 0.3 eV at its one k-point. The others are averaged in, and the mean is unsound if they are the majority.", "The learned potential treated Er as Y. DFT has Er with its 4f shell in the core, so the edges leave out any 4f levels.", "By our own rule, a cell is partly crystallised if its cations' strongest Bragg peak is over half a perfect crystal's. Glassy ones have 0.15 to 0.4 of it, and some lie between.", "The hybrid's gaps of these glasses can miss those of real films by about 2 eV either way. Silica's is 9.9 eV against a measured 8.9 (Afanas'ev and Stesmans, 2000).", "The quick quench leaves defects in some films, such as molecules of water, or silicon with under four anions."], "against_photoemission": "This very pair wasn't compared. In the check's SiO₂ on monolayer MoS₂, the insulator's conduction edge over the channel's valence edge is 1.41 eV above one group's measured value. In the check's SiO₂ on multilayer MoS₂, the insulator's conduction edge over the channel's valence edge is 0.97 eV above one group's measured value. Nitrogen moves the valence edge, and this design may miss by another amount.", "this_stack": {"electron_barrier_ev": 2.621, "hole_barrier_ev": 0.955, "r2scan_gap_at_one_k_point_ev": 2.053}, "mean_of_all_stacks": {"electron_barrier_ev": 2.751, "hole_barrier_ev": 0.829, "percent_with_a_gap": 93.75}, "partly_crystallised": false, "strongest_bragg_peak_of_the_cations": 0.178, "closest_pair_across_without_hydrogen": {"atoms": "S–O", "angstrom": 3.08}, "hydrogens_on_no_anion": 0, "oxygens_with_two_or_more_hydrogens": 0, "silicons_with_under_four_anions": 0, "quench_ps": 14.1, "structure_from_learned_potential": {"lattice_angstrom": [[11.0, 0.0, 0.0], [-5.5, 9.526, 0.0], [0.0, 0.0, 26.14]], "sites_fractional": [["Mo", 0.165, 0.6614, 0.0519], ["S", 0.8307, 0.3276, 0.9925], ["S", 0.8308, 0.3263, 0.111], ["Mo", 0.3305, 0.9943, 0.053], ["S", 0.9978, 0.6616, 0.9925], ["S", 0.9996, 0.6637, 0.1106], ["Mo", 0.1625, 0.1596, 0.0535], ["S", 0.83, 0.8275, 0.9931], ["S", 0.8314, 0.8286, 0.1121], ["Mo", 0.3306, 0.4961, 0.0534], ["S", 0.9981, 0.1606, 0.9932], ["S", 0.9964, 0.1616, 0.1124], ["Mo", 0.4978, 0.828, 0.0526], ["S", 0.1653, 0.4947, 0.9929], ["S", 0.163, 0.4953, 0.1121], ["Mo", 0.4988, 0.3282, 0.0539], ["S", 0.1649, 0.9956, 0.9934], ["S", 0.1635, 0.9936, 0.1125], ["Mo", 0.6642, 0.6613, 0.053], ["S", 0.3302, 0.3276, 0.9958], ["S", 0.3303, 0.3285, 0.1128], ["Mo", 0.8309, 0.9946, 0.0526], ["S", 0.4976, 0.6607, 0.9935], ["S", 0.4982, 0.6626, 0.1125], ["Mo", 0.6643, 0.1607, 0.0524], ["S", 0.3319, 0.8293, 0.9929], ["S", 0.3308, 0.8273, 0.1119], ["Mo", 0.8315, 0.4943, 0.0523], ["S", 0.4973, 0.162, 0.994], ["S", 0.4983, 0.1605, 0.1127], ["Mo", 0.9979, 0.8287, 0.0522], ["S", 0.6635, 0.4943, 0.9936], ["S", 0.6664, 0.4959, 0.1128], ["Mo", 0.9978, 0.3279, 0.0521], ["S", 0.6645, 0.9944, 0.993], ["S", 0.6646, 0.9948, 0.112], ["Er", 0.1025, 0.5429, 0.6029], ["O", 0.52, 0.4023, 0.4981], ["O", 0.3761, 0.9555, 0.6986], ["O", 0.609, 0.8216, 0.7261], ["O", 0.3762, 0.7095, 0.8577], ["Er", 0.3788, 0.6728, 0.4066], ["O", 0.9924, 0.473, 0.8532], ["O", 0.6373, 0.1564, 0.4283], ["O", 0.2927, 0.2155, 0.5668], ["O", 0.2558, 0.5873, 0.7659], ["Si", 0.1414, 0.7707, 0.3338], ["Er", 0.4048, 0.1465, 0.3233], ["O", 0.2626, 0.7314, 0.564], ["Er", 0.8265, 0.9173, 0.6007], ["O", 0.147, 0.7334, 0.7443], ["Er", 0.9352, 0.2498, 0.7017], ["O", 0.3033, 0.1989, 0.6828], ["O", 0.628, 0.2905, 0.3442], ["Er", 0.0128, 0.9927, 0.3666], ["Si", 0.7334, 0.9516, 0.3535], ["Si", 0.1343, 0.0771, 0.6765], ["O", 0.5945, 0.1218, 0.7898], ["Si", 0.5282, 0.0126, 0.4596], ["N", 0.5729, 0.7467, 0.6212], ["O", 0.2553, 0.7107, 0.3367], ["Er", 0.7033, 0.816, 0.463], ["O", 0.3172, 0.0092, 0.5982], ["N", 0.3868, 0.3026, 0.3919], ["Si", 0.2966, 0.6135, 0.295], ["O", 0.7053, 0.3281, 0.5153], ["O", 0.0326, 0.4192, 0.5248], ["Si", 0.008, 0.525, 0.2627], ["O", 0.6148, 0.5879, 0.8034], ["O", 0.1394, 0.8314, 0.8583], ["N", 0.1201, 0.9378, 0.5254], ["O", 0.8213, 0.8918, 0.3173], ["N", 0.7258, 0.7277, 0.5418], ["N", 0.0597, 0.6987, 0.2779], ["Er", 0.5011, 0.2178, 0.5583], ["Si", 0.6064, 0.7158, 0.6819], ["N", 0.9857, 0.6305, 0.4818], ["O", 0.3989, 0.3706, 0.8812], ["Si", 0.7101, 0.0695, 0.8109], ["O", 0.8611, 0.1965, 0.5801], ["O", 0.4011, 0.8779, 0.4319], ["Si", 0.7319, 0.1505, 0.6235], ["Er", 0.7897, 0.5542, 0.5367], ["Si", 0.0372, 0.5061, 0.4718], ["O", 0.7789, 0.0515, 0.6572], ["O", 0.8563, 0.0547, 0.3953], ["Er", 0.5929, 0.6872, 0.3044], ["Si", 0.3063, 0.3519, 0.3425], ["Si", 0.5876, 0.6277, 0.5813], ["O", 0.6658, 0.9091, 0.8179], ["O", 0.9292, 0.373, 0.4352], ["N", 0.6049, 0.4878, 0.6087], ["O", 0.9046, 0.4153, 0.3071], ["O", 0.9397, 0.0413, 0.5109], ["Er", 0.8104, 0.2494, 0.3645], ["O", 0.7623, 0.5665, 0.4225], ["Er", 0.2302, 0.8188, 0.4971], ["Si", 0.6259, 0.2213, 0.8448], ["O", 0.7763, 0.7566, 0.6817], ["Er", 0.4888, 0.683, 0.7895], ["O", 0.4478, 0.296, 0.7958], ["Er", 0.1652, 0.662, 0.8346], ["Si", 0.2388, 0.2585, 0.4285], ["O", 0.7292, 0.1625, 0.8643], ["O", 0.1488, 0.2574, 0.3736], ["Si", 0.9258, 0.6844, 0.4309], ["O", 0.484, 0.5621, 0.7032], ["Er", 0.7022, 0.3745, 0.2636], ["O", 0.1969, 0.6077, 0.4544], ["N", 0.3491, 0.5223, 0.3354], ["O", 0.0271, 0.4806, 0.7002], ["Er", 0.1061, 0.2549, 0.5541], ["Si", 0.1776, 0.6113, 0.718], ["O", 0.4912, 0.6146, 0.4631], ["Si", 0.1953, 0.0396, 0.5776], ["Er", 0.8089, 0.212, 0.4993], ["N", 0.606, 0.8014, 0.3795], ["O", 0.0302, 0.1096, 0.7112], ["O", 0.9183, 0.5681, 0.602], ["O", 0.1549, 0.5193, 0.2621], ["N", 0.0688, 0.044, 0.6154], ["Er", 0.7739, 0.5097, 0.6649], ["Er", 0.3716, 0.4044, 0.6437], ["O", 0.9917, 0.9166, 0.8022], ["O", 0.8427, 0.1357, 0.7723], ["N", 0.9279, 0.8426, 0.4398], ["O", 0.2023, 0.9405, 0.3366], ["O", 0.5866, 0.0687, 0.5913], ["N", 0.2505, 0.3538, 0.4794], ["O", 0.6392, 0.9755, 0.4879], ["Si", 0.1406, 0.9545, 0.8257], ["Er", 0.6015, 0.3504, 0.4284], ["Si", 0.4174, 0.4711, 0.4976], ["Si", 0.3769, 0.231, 0.8527], ["N", 0.8927, 0.4717, 0.2148], ["Er", 0.5128, 0.1845, 0.7198], ["Er", 0.8451, 0.9256, 0.7533], ["O", 0.508, 0.1735, 0.2481], ["O", 0.2157, 0.109, 0.8542], ["O", 0.4385, 0.7144, 0.2648], ["Si", 0.6087, 0.4437, 0.7922], ["O", 0.3149, 0.2681, 0.2933], ["O", 0.4205, 0.5277, 0.5569], ["O", 0.2624, 0.6734, 0.6656], ["N", 0.7242, 0.2649, 0.666], ["O", 0.5989, 0.5046, 0.2689], ["O", 0.4762, 0.1673, 0.8731], ["O", 0.6426, 0.4184, 0.7337], ["O", 0.1585, 0.3744, 0.6245], ["O", 0.1407, 0.0892, 0.4404], ["Si", 0.0281, 0.9716, 0.4837], ["O", 0.2618, 0.992, 0.7791], ["O", 0.0301, 0.7099, 0.3814], ["Si", 0.2266, 0.9001, 0.7271], ["O", 0.6975, 0.0561, 0.3226], ["O", 0.4387, 0.0577, 0.4972], ["Er", 0.4096, 0.8652, 0.6216], ["O", 0.1159, 0.9246, 0.6947], ["N", 0.7006, 0.3947, 0.833], ["H", 0.0156, 0.7428, 0.2565], ["H", 0.5, 0.4353, 0.2635], ["H", 0.9166, 0.5235, 0.1812], ["H", 0.4729, 0.1335, 0.2148], ["H", 0.9495, 0.3782, 0.8656], ["H", 0.3661, 0.3627, 0.9161], ["H", 0.8068, 0.4528, 0.8386], ["H", 0.4297, 0.7655, 0.8863]]}, "structure_after_r2scan": {"lattice_angstrom": [[11.0, 0.0, 0.0], [-5.5, 9.526, 0.0], [0.0, 0.0, 26.14]], "sites_fractional": [["Mo", 0.0986, 0.6271, 0.0491], ["S", 0.7651, 0.2937, 0.9896], ["S", 0.7644, 0.2928, 0.1091], ["Mo", 0.2644, 0.9599, 0.0496], ["S", 0.9316, 0.6269, 0.9892], ["S", 0.9323, 0.6287, 0.1081], ["Mo", 0.0972, 0.1259, 0.0502], ["S", 0.764, 0.7932, 0.9895], ["S", 0.7655, 0.7941, 0.1091], ["Mo", 0.2649, 0.461, 0.0502], ["S", 0.9319, 0.1268, 0.9899], ["S", 0.9304, 0.1265, 0.1095], ["Mo", 0.4318, 0.7936, 0.0495], ["S", 0.0988, 0.46, 0.9898], ["S", 0.0977, 0.4609, 0.1094], ["Mo", 0.4321, 0.2939, 0.0504], ["S", 0.0985, 0.9611, 0.9896], ["S", 0.0976, 0.9591, 0.1094], ["Mo", 0.5985, 0.6267, 0.0498], ["S", 0.2637, 0.2929, 0.9917], ["S", 0.2644, 0.2936, 0.11], ["Mo", 0.7645, 0.9602, 0.0493], ["S", 0.4316, 0.6261, 0.99], ["S", 0.4322, 0.6278, 0.1097], ["Mo", 0.5981, 0.1267, 0.0493], ["S", 0.2656, 0.7941, 0.9894], ["S", 0.2648, 0.7931, 0.1091], ["Mo", 0.7652, 0.4601, 0.0494], ["S", 0.4306, 0.1274, 0.9903], ["S", 0.4317, 0.1261, 0.1096], ["Mo", 0.9317, 0.7943, 0.0489], ["S", 0.5983, 0.4598, 0.9902], ["S", 0.5999, 0.4607, 0.1098], ["Mo", 0.9316, 0.2936, 0.0496], ["S", 0.598, 0.9601, 0.9893], ["S", 0.5982, 0.9603, 0.1091], ["Er", 0.1218, 0.5547, 0.6053], ["O", 0.535, 0.4075, 0.4986], ["O", 0.3981, 0.9739, 0.6989], ["O", 0.6322, 0.8343, 0.726], ["O", 0.3966, 0.724, 0.8569], ["Er", 0.3968, 0.6812, 0.4096], ["O", 0.0188, 0.4911, 0.8471], ["O", 0.6539, 0.1657, 0.4326], ["O", 0.3073, 0.2231, 0.5642], ["O", 0.2908, 0.6149, 0.7658], ["Si", 0.1635, 0.782, 0.3365], ["Er", 0.4224, 0.158, 0.3266], ["O", 0.2736, 0.7422, 0.5642], ["Er", 0.8446, 0.9467, 0.592], ["O", 0.1691, 0.7464, 0.7418], ["Er", 0.9582, 0.2612, 0.7049], ["O", 0.3152, 0.2155, 0.6782], ["O", 0.6447, 0.2962, 0.3484], ["Er", 0.0271, 0.0046, 0.3687], ["Si", 0.7492, 0.9615, 0.356], ["Si", 0.1501, 0.0895, 0.6744], ["O", 0.6156, 0.1282, 0.7869], ["Si", 0.546, 0.0188, 0.4633], ["N", 0.6124, 0.7677, 0.6205], ["O", 0.2778, 0.7221, 0.3397], ["Er", 0.7212, 0.8246, 0.4633], ["O", 0.3324, 0.0215, 0.5987], ["N", 0.406, 0.3104, 0.3945], ["Si", 0.3164, 0.6222, 0.2986], ["O", 0.7227, 0.3386, 0.519], ["O", 0.0427, 0.426, 0.5275], ["Si", 0.0244, 0.53, 0.2673], ["O", 0.6223, 0.5898, 0.8008], ["O", 0.1449, 0.8319, 0.8592], ["N", 0.1382, 0.9434, 0.5244], ["O", 0.8367, 0.9016, 0.3199], ["N", 0.7501, 0.7366, 0.5396], ["N", 0.0781, 0.7053, 0.2813], ["Er", 0.5156, 0.2287, 0.5582], ["Si", 0.6255, 0.7256, 0.6821], ["N", 0.9978, 0.6359, 0.4833], ["O", 0.4094, 0.3661, 0.8866], ["Si", 0.7303, 0.0761, 0.8109], ["O", 0.8681, 0.1802, 0.5774], ["O", 0.4189, 0.884, 0.4354], ["Si", 0.7573, 0.1587, 0.6264], ["Er", 0.8141, 0.564, 0.5418], ["Si", 0.0516, 0.5131, 0.4737], ["O", 0.8059, 0.0606, 0.6592], ["O", 0.874, 0.0645, 0.3976], ["Er", 0.6126, 0.6996, 0.3075], ["Si", 0.3278, 0.362, 0.3448], ["Si", 0.6154, 0.6427, 0.5812], ["O", 0.6841, 0.9158, 0.8188], ["O", 0.9435, 0.3787, 0.4375], ["N", 0.6285, 0.5013, 0.6092], ["O", 0.9207, 0.4233, 0.3127], ["O", 0.9556, 0.0462, 0.5113], ["Er", 0.8227, 0.2558, 0.3682], ["O", 0.7815, 0.572, 0.4182], ["Er", 0.2431, 0.8217, 0.4965], ["Si", 0.6423, 0.2286, 0.8416], ["O", 0.7855, 0.7414, 0.6903], ["Er", 0.5136, 0.7001, 0.7896], ["O", 0.4548, 0.3023, 0.797], ["Er", 0.1911, 0.6807, 0.8315], ["Si", 0.2562, 0.2676, 0.4303], ["O", 0.7459, 0.172, 0.8629], ["O", 0.1681, 0.2648, 0.3743], ["Si", 0.9415, 0.6914, 0.4314], ["O", 0.4916, 0.5747, 0.6998], ["Er", 0.7217, 0.3859, 0.2708], ["O", 0.2118, 0.615, 0.4565], ["N", 0.3706, 0.533, 0.3393], ["O", 0.0671, 0.4898, 0.7002], ["Er", 0.1238, 0.2658, 0.5531], ["Si", 0.2096, 0.6293, 0.7171], ["O", 0.511, 0.625, 0.4639], ["Si", 0.2091, 0.0479, 0.5763], ["Er", 0.8232, 0.2238, 0.5001], ["N", 0.6214, 0.8109, 0.382], ["O", 0.047, 0.1183, 0.7109], ["O", 0.9386, 0.5806, 0.6069], ["O", 0.1721, 0.5255, 0.2672], ["N", 0.0807, 0.0517, 0.6135], ["Er", 0.7913, 0.5433, 0.6677], ["Er", 0.3897, 0.4168, 0.6418], ["O", 0.0041, 0.9254, 0.802], ["O", 0.8641, 0.1423, 0.7732], ["N", 0.9434, 0.8502, 0.439], ["O", 0.2241, 0.9526, 0.3384], ["O", 0.6022, 0.0884, 0.6003], ["N", 0.2685, 0.3667, 0.4803], ["O", 0.6603, 0.9842, 0.4907], ["Si", 0.15, 0.9576, 0.8268], ["Er", 0.6216, 0.3625, 0.4305], ["Si", 0.4369, 0.4818, 0.4988], ["Si", 0.3901, 0.2334, 0.8532], ["N", 0.9074, 0.4716, 0.2196], ["Er", 0.5654, 0.1952, 0.7126], ["Er", 0.865, 0.9354, 0.7503], ["O", 0.5286, 0.1936, 0.2524], ["O", 0.2284, 0.1106, 0.8568], ["O", 0.4577, 0.721, 0.2676], ["Si", 0.6129, 0.4443, 0.789], ["O", 0.3401, 0.281, 0.2955], ["O", 0.4459, 0.5412, 0.5582], ["O", 0.2893, 0.6922, 0.6637], ["N", 0.768, 0.2798, 0.6698], ["O", 0.6262, 0.5195, 0.2753], ["O", 0.4936, 0.1712, 0.8707], ["O", 0.6453, 0.417, 0.7299], ["O", 0.1806, 0.3876, 0.6202], ["O", 0.1542, 0.0983, 0.4414], ["Si", 0.0432, 0.9763, 0.4838], ["O", 0.273, 0.9938, 0.7817], ["O", 0.0567, 0.7219, 0.3852], ["Si", 0.2475, 0.9163, 0.7274], ["O", 0.714, 0.0671, 0.3258], ["O", 0.4576, 0.0612, 0.5024], ["Er", 0.418, 0.8835, 0.6199], ["O", 0.1373, 0.9398, 0.6943], ["N", 0.7136, 0.4006, 0.8281], ["H", 0.0299, 0.7467, 0.2607], ["H", 0.5292, 0.4514, 0.2665], ["H", 0.9305, 0.5168, 0.1847], ["H", 0.4852, 0.1569, 0.2197], ["H", 0.9788, 0.3973, 0.8601], ["H", 0.338, 0.3438, 0.9122], ["H", 0.8195, 0.4617, 0.8332], ["H", 0.4518, 0.7808, 0.8852]]}, "definitions": "The barrier for holes is the channel's valence edge less the insulator's, and that for electrons is the insulator's conduction edge less the channel's. By our own rule, the glass's valence edge passes over one filled level for every 20 anions, which in oxides usually puts it 0.2 to 0.7 eV under the highest, and with nitrogen can put it further. Its conduction edge passes over up to as many empty levels that are spread over fewer than ten atoms.", "run_times": ["r²SCAN and HSE06 on the channel in our DFT code, 2 runs (3 to 12 atoms): 8 to 30 s each on 16 vCPUs (AMD EPYC, Intel Xeon).", "melt, quench and vibrations of the glass with PET-MAD, 6 runs (109 atoms): 1,514 to 2,383 s each on 4 vCPUs (AMD EPYC).", "r²SCAN relaxation of the glass in our DFT code, 6 runs (109 atoms): 130 to 353 s each on 16 vCPUs (AMD EPYC).", "levels of the glass in our DFT code, once with HSE06 and twice with dielectric-dependent PBE0, 6 runs (109 atoms): 195 to 494 s each on 16 vCPUs (AMD EPYC).", "melt and quench of the film with PET-MAD, 16 runs (131 atoms): 1,074 to 2,327 s each on 4 vCPUs (AMD EPYC, Intel Xeon).", "relaxation of the sheet on the film with PET-MAD and D3, 16 runs (167 atoms): 267 to 628 s each on 4 vCPUs (AMD EPYC, Intel Xeon).", "r²SCAN+rVV10 relaxation of the stack in our DFT code, 16 runs (167 atoms): 68 to 155 s each on 16 vCPUs (AMD EPYC, Intel Xeon)."]}